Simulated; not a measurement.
{"material": "Fm-3m Co₂MnSi(110) on P6₃/mmc MnSb(10-10)", "family": "joints between two conductors", "design": {"substrate": "MnSb", "film": "Co2MnSi", "fit": 1}, "method": "One abrupt interface between two stoichiometric slabs in vacuum, at 0 K, with the film strained to the substrate. Indices are on the axes of each space group's standard setting. Each crystal was relaxed beforehand in r²SCAN+rVV10 in VASP. The learned potential PET-MAD ranked its faces and endings, and with D3 chose the arrangement, and but for magnetic metals and some other magnets set the film's thinning and inner displacements and each slab's far face, which DFT holds as they are. r²SCAN+rVV10 in our DFT code (PAW, 480 eV, dipole correction) relaxed up to 6 Å on each side of the interface, and the same atoms of each slab alone, for up to three pairs of endings. The values are those of the pair with the highest work of separation less the cost of its two cuts, which is the potential's less what the bare slabs gain in DFT.", "check_against_measurements": {"summary": "The works were compared with published values for 30 pairs. The 6 pairs of solid elements, whose values rest on estimated surface energies, were 0.27 J/m² off (root mean square), but the 24 of a metal on a carbide, nitride or boride, mostly measured as liquid drops and then raised by 28% (the median by which the solid metals' calculated surface energies exceed their liquids' measured surface tensions), were 1.3 J/m² too high on average, and their differences hardly beat predicting none (1.15 against 1.26 J/m²). The work functions of 41 faces, nearly all of elements, were 0.31 eV off, and 0.11 eV too low on average. Works between other compounds, and the distance, are unchecked. About a fifth of the library was added after this comparison: most of its magnets, ordered alloys and semimetals, every crystal of over 24 atoms, and those with Pr, Nd or a noble gas.", "properties": {"work of separation": {"bar": "missed, with an error in a change of 1.18 J/m², against a bar of 0.45 and 1.44 for predicting no change", "least_change_taken_as_resolved": "1.45 J/m²"}, "contact potential": {"bar": "missed, with an error in a change of 0.41 eV, against a bar of 0.30 and 0.82 for predicting no change", "least_change_taken_as_resolved": "0.45 eV"}}}, "warnings": ["r²SCAN often makes a magnetic metal's moments too large, as it may MnSb's.", "Only one relative direction of the two magnets' spins was tried, with their net moments parallel.", "Nothing tests how far the two crystals would react in time, or whether this interface could be grown. Other faces, endings or oxygen contents can give very different values."], "substrate": {"formula": "MnSb", "space_group": "P6_3/mmc", "lattice_lengths_A": [4.125, 4.125, 5.763], "face": "(10-10)", "cells_in_the_ending": 1, "outer_planes_before_relaxing": "Sb, Mn₂ at 1.2 Å, Sb at 2.4 Å", "on_the_relaxed_bare_face": "each element's outermost atom lies at a depth of 0.0 Å for Sb and 1.2 Å for Mn", "bare_work_function_eV": 4.65}, "film": {"formula": "Co2MnSi", "space_group": "Fm-3m", "lattice_lengths_A": [5.573, 5.573, 5.573], "face": "(110)", "cells_in_the_ending": 1, "outer_planes_before_relaxing": "Co₂MnSi, Co₂MnSi at 2.0 Å", "on_the_relaxed_bare_face": "each element's outermost atom lies at a depth of 0.0 Å for Mn, 0.0 Å for Co and 0.2 Å for Si", "note": "The lattice lengths are the unstrained crystal's, and the bare levels the strained film's.", "bare_work_function_eV": 4.7}, "fit": "1 cell of Co₂MnSi(110) on 1 of MnSb(10-10), with [1-10] along [1-210], in 23.8 Å² and 40 atoms; the film is strained by +4.7% and +3.4% in the plane and −4.4% along its normal", "values": {"work_of_separation_J_per_m2": 2.41, "shortest_distance_across_A": 2.49, "contact_potential_eV": 0.05}, "standard_errors": {}, "definitions": {"work_of_separation_J_per_m2": "The energy to part the interface into two relaxed slabs, with the film still strained.", "shortest_distance_across_A": "The shortest distance between an atom of the substrate and one of the film.", "contact_potential_eV": "The film's work function less the substrate's, on the bare faces that join."}, "search": ["the learned potential PET-MAD, with D3's dispersion, relaxed 32 placings, and has a work of separation of 2.63 J/m² for this one", "MnSb ends, before relaxing and in one cell of its face, in Sb, Mn₂ at 1.2 Å, Sb at 2.4 Å", "Co₂MnSi ends, before relaxing and in one cell of its face, in Co₂MnSi, Co₂MnSi at 2.0 Å", "the potential has no spin, and was given V in place of Mn and Ni in place of Co", "in the search, magnetic MnSb kept its bulk's structure throughout", "in the search, ferromagnetic Co₂MnSi kept its bulk's structure throughout"], "other_endings": [], "bonding": "shortest distance across 2.49 Å (Co–Sb, the film's atom first); contacts within 1.17 times their covalent radii and 0.7 Å of both atoms' shortest: Co–Sb 8.4 per nm² at 2.49 Å, Mn–Sb 8.4 per nm² at 2.79–2.80 Å, Si–Mn 8.4 per nm² at 2.88 Å, Mn–Mn 8.4 per nm² at 2.94 Å", "magnetism": ["bulk MnSb is ferromagnetic, with 3.8 µB on Mn and 3.7 µB for each formula unit, which came lowest from 6 collinear starts in VASP's r²SCAN before it was relaxed, by 80 meV for each magnetic atom; longer and non-collinear orders weren't tried, and the real crystal's may differ", "in our DFT code's spheres, which differ from VASP's, its magnetic atoms nearest the interface have 3.6 µB on Mn, against 4.0 µB on Mn at the bare face; inside the slab they have 3.8 µB on Mn", "with spins started as in the bulk, the joined cell has 61.3 µB, and its parts 63.2"], "moments_of_the_structures_atoms_bohr_magnetons": [-0.23, 4.0, 4.0, -0.17, -0.17, 3.81, 3.81, -0.17, -0.17, 3.82, 3.82, -0.18, -0.18, 3.62, 3.62, -0.08, 1.44, 1.44, 3.53, -0.08, 1.12, 1.12, 3.08, -0.06, 1.08, 1.08, 3.13, -0.06, 1.08, 1.08, 3.12, -0.07, 1.14, 1.14, 3.03, -0.07, 1.08, 1.08, 3.41, -0.08], "structure": {"cell_A": [[4.125, 0.0, 0.0], [0.0, 5.763, 0.0], [0.0, 0.0, 38.4]], "symbols": "Sb Mn Mn Sb Sb Mn Mn Sb Sb Mn Mn Sb Sb Mn Mn Sb Co Co Mn Si Co Co Mn Si Co Co Mn Si Co Co Mn Si Co Co Mn Si Co Co Mn Si", "substrate_atoms": 16, "positions_from_the_learned_potential_A": [[0.0, 1.44, 7.03], [2.06, 0.0, 8.22], [2.06, 2.88, 8.22], [4.12, 4.32, 9.41], [2.06, 1.44, 10.6], [4.12, 0.0, 11.79], [4.12, 2.88, 11.79], [2.06, 4.32, 12.98], [0.0, 1.44, 14.17], [2.06, 0.0, 15.36], [2.06, 2.88, 15.36], [4.12, 4.32, 16.55], [2.06, 1.44, 17.75], [0.0, 0.0, 18.94], [0.0, 2.88, 18.94], [2.06, 4.32, 20.13], [0.08, 0.0, 31.37], [0.08, 2.88, 31.37], [2.14, 1.44, 31.37], [2.14, 4.32, 31.37], [2.14, 2.88, 29.49], [2.14, 0.0, 29.49], [0.08, 4.32, 29.49], [0.08, 1.44, 29.49], [0.08, 0.0, 27.61], [0.08, 2.88, 27.61], [2.14, 1.44, 27.61], [2.14, 4.32, 27.61], [2.14, 2.88, 25.72], [2.14, 0.0, 25.72], [0.08, 4.32, 25.72], [0.08, 1.44, 25.72], [0.08, 0.0, 23.84], [0.08, 2.88, 23.84], [2.14, 1.44, 23.84], [2.14, 4.32, 23.84], [2.14, 2.88, 21.96], [2.14, 0.0, 21.96], [0.08, 4.32, 21.96], [0.08, 1.44, 21.96]], "relaxed_positions_A": [[0.0, 1.44, 7.03], [2.06, 0.0, 8.22], [2.06, 2.88, 8.22], [4.12, 4.32, 9.41], [2.06, 1.44, 10.6], [4.12, 0.0, 11.79], [4.12, 2.88, 11.79], [2.06, 4.32, 12.98], [0.0, 1.44, 14.17], [2.06, -0.0, 15.35], [2.06, 2.89, 15.35], [4.13, 4.32, 16.57], [2.07, 1.44, 17.73], [0.0, 0.11, 19.02], [0.0, 2.77, 19.02], [2.07, 4.32, 19.63], [0.01, -0.0, 31.11], [0.01, 2.88, 31.11], [2.07, 1.44, 31.11], [2.07, 4.32, 31.11], [2.07, 2.88, 29.22], [2.07, -0.0, 29.22], [0.01, 4.32, 29.22], [0.01, 1.44, 29.22], [0.01, -0.0, 27.34], [0.01, 2.88, 27.34], [2.07, 1.44, 27.34], [2.07, 4.32, 27.34], [2.08, 2.91, 25.42], [2.08, -0.03, 25.42], [0.02, 4.32, 25.41], [0.02, 1.44, 25.41], [0.01, 0.01, 23.49], [0.01, 2.87, 23.49], [2.07, 1.44, 23.53], [2.07, 4.32, 23.47], [2.07, 2.79, 21.6], [2.07, 0.09, 21.6], [0.01, 4.32, 21.52], [0.01, 1.44, 21.57]], "largest_force_eV_per_A": 0.034}, "run_times": ["structure search with the learned potential PET-MAD and D3 (40 atoms): 103 s on 16 vCPUs (AMD EPYC).", "r²SCAN+rVV10 relaxation of a slab in our DFT code, 3 runs (16 to 40 atoms): 47 to 970 s each on 16 vCPUs (AMD EPYC, Intel Xeon).", "r²SCAN+rVV10 single point of a slab in our DFT code, 3 runs (16 to 40 atoms): 26 to 254 s each on 16 vCPUs (AMD EPYC, Intel Xeon)."]}